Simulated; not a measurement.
{"formula": "Sc2S3", "space_group": "Fddd", "property": "point defect", "of": {"defect": "Hf on Sc's site", "site": ["Sc", "16g", 0.125, 0.125, 0.0414]}, "method": {"name": "r²SCAN supercell at one k-point, searched from several starting structures in PBEsol, corrected for its size, and set against HSE06's band edges", "program": "VASP 6.6.1, with our DFT code for the band edges and the permittivity, and pydefect 0.10.1 for the correction", "known_error": "Twenty donors' levels were 0.15 eV from measured ones on average, but the seven deeper than 0.1 eV were 0.4 off and the worst 1.4; formation energies were 0.5 eV off for Schottky and Frenkel pairs, nearly all in halides, and a like calculation of neutral oxygen vacancies was 0.8 eV off."}, "notes": ["Charges from +1 to −1 were calculated, in a supercell of 60 atoms whose images lie 10.4 Å apart. There, at one mean-value k-point, away from Γ, VASP relaxed nine defect structures with PBEsol, and then, with r²SCAN, the best at each charge that the defect held. A relaxation stops, often at its first step in the second functional, once it is predicted to gain under 4 meV more in the first or 8 meV in the second, and that gain is counted. One that runs out of steps may have up to 50 meV left. The size correction (after Kumagai and Oba) uses a static permittivity of 19 to 20 by axis. Of two sites it is on the one that is lowest at a charge of +1, by 0.08 eV in PBEsol. Its other charges were started only there, and on another site its levels may differ.", "Only the nearest neighbours are listed, so longer bonds may be left out.", "The remaining notes are on the crystal's structure and ground state.", "The gap in r²SCAN is typically 20 to 30% too narrow, by our tests."], "caution": "Some of these results are doubtful; see the notes after them.", "structure": {"origin_choice": 2, "cell": {"a": 7.414, "b": 10.418, "c": 22.121}, "sites": [["Sc", "16g", 0.125, 0.125, 0.0414], ["Sc", "16g", 0.125, 0.125, 0.3775], ["S", "16e", 0.3654, 0.125, 0.125], ["S", "32h", 0.1166, 0.3702, 0.2056]], "relaxed_in": "r²SCAN", "starting_structure": "a calculated one from the Materials Project"}, "values": {"host_band_gap_eV": 1.99, "stable_charges": [1, 0], "further_charges_may_be_stable": true, "transition_levels": [{"charges": "+1/0", "above_valence_band_eV": 1.97, "below_conduction_band_eV": 0.02, "kind": "shallow donor"}], "formation_energy_with_fermi_level_at_valence_band_top_eV": {"+1": -1.93, "0": 0.04}, "formation_energy_with_fermi_level_in_mid_gap_eV": -0.93, "growth_for_these_energies": {"favours_the_defect": "most", "chemical_potentials_from_elements_at_0_K_eV": {"Hf": -1.59, "Sc": -2.62}, "in_equilibrium_with": ["solid Sc₃S₄ (structure by analogy)", "solid ScHf₄S₈ (structure by analogy)"]}}, "ground_state": {"method": "r²SCAN", "program": "our DFT code", "energy_above_hull_meV_per_atom": 0, "magnetic_order": "none"}, "notes_on_the_results": {"notes": ["Aligned by the mean electrostatic potential, HSE06's valence-band top lies 0.31 eV below r²SCAN's, and its conduction-band bottom 0.29 eV above r²SCAN's, whose gap is 1.39 eV with the supercell's settings. Unless it is said below, a deep level stays put while those edges move, so its depth changes by that edge's shift.", "The level (+1/0) is shallow: no deeper state of its electron was found by a search that began in PBEsol, and a hydrogen-like model with a calculated band mass of 0.57 free-electron masses binds it by roughly 0.02 eV.", "At a charge of +1, it has 6 S at 2.53 to 2.56 Å, where Sc had 6 S at 2.56 to 2.61 Å.", "Where Hf has a partly filled d or f shell, its levels are less sure, since r²SCAN misplaces such a shell. At a charge of −1 the extra electrons spread widely from each of the search's usual starting structures that settled in PBEsol, whose conduction band lies too low. So four distorted starting structures were relaxed again at a k-point where that band lies 0.24 eV higher. None gave a settled structure with those electrons localised in the gap. A DX centre isn't ruled out.", "With the Fermi level less than 1.93 eV above the valence-band top its energy is below zero, so it would form until it had pushed the Fermi level back."]}, "run_times": {"this_property": ["Our DFT code, r²SCAN single point (20 atoms, 24 k-points): 10 s on 4 vCPUs (AMD EPYC).", "Our DFT code, HSE06 single point (20 atoms, 48 k-points): 1.7 min on 32 vCPUs (AMD EPYC).", "Our DFT code, r²SCAN single point with band energies (20 atoms, 63 k-points, bands at 4 k-points): 13 s on 4 vCPUs (AMD EPYC).", "Our DFT code, r²SCAN DFPT Γ-point phonons, permittivity and Born charges with their ground state (20 atoms, 48 k-points, further k-points of its own for the field's response): 70 s on 16 vCPUs (AMD EPYC).", "pydefect, finite-size charge corrections, 8 runs: 2 to 3 s each on 4 vCPUs (AMD EPYC), summing to 19 s.", "Its runs, timed or not, include those on the perfect crystal, and any on an element, but not those behind its hull of competing phases."]}}